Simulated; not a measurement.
{"subject": "CdTe with Cu on 1.56% of the Cd sites (2.3×10²⁰ cm⁻³)", "series": ["Dopants on 1.56% of the Cd sites of CdTe (2.3×10²⁰ cm⁻³)", "Cu on Cd in CdTe"], "host": {"name": "CdTe", "space_group": "F-43m", "conventional_vectors_ang": {"a": [6.517, 0.0, 0.0], "b": [0.0, 6.517, 0.0], "c": [0.0, 0.0, 6.517]}, "about": "Its lattice was relaxed beforehand in our DFT code, with r²SCAN+rVV10.", "conduction_edge_at": "Γ", "valence_edge_at": "Γ"}, "cell": {"about": "One neutral dopant in a periodic cell with the undoped lattice, so the dopants form an ordered array, all of them substitutional, with no pairs, clusters or compensating defects. It doesn't show whether so much can be dissolved, or how much of it would be active in a real sample. In particular, one neutral dopant can't form a negative DX centre by taking another's electron.", "formula": "Cd63Te64Cu", "nearest_dopants_apart_ang": 18.4, "vectors_ang": [[0.0, 13.034, 13.034], [13.034, 0.0, 13.034], [13.034, 13.034, 0.0]]}, "structure": {"method": "r²SCAN in VASP 6.6.1 (our patched build), on a k-mesh of 3×3×3, through Γ, with our own optimiser. PBEsol first relaxed 6 starts with no symmetry in a cell of 64 atoms: the dopant on its site, with its neighbours moved out or in, with a bond broken in either of two ways, and shaken. r²SCAN then relaxed the lowest few there, each with the symmetry that it nearly had, and the best once more with no symmetry and a bond stretched. The lowest, and up to three others that might be lower at this concentration, were then relaxed in this cell. A form with less symmetry is taken only if it's lower by about 0.03 eV. In r²SCAN, a dopant whose valence differs from the replaced atom's began with a moment, and unless one is given lost it, or was lower without it. A hybrid's own relaxation, which wasn't run, might trap a carrier that this leaves free.", "site": "Cd site, beside 4 Te", "point_group": "-43m", "keeps_the_site's_symmetry": true, "dopant's_move_ang": 0.0, "bonds_ang": ["Te 2.596", "Te 2.596", "Te 2.596", "Te 2.596"], "the_replaced_atom's_bonds_ang": ["Te 2.822", "Te 2.822", "Te 2.822", "Te 2.822"], "atoms_near_the_dopant_ang": ["Cu 0.000 0.000 0.000", "Te 1.499 -1.499 -1.499", "Te -1.499 1.499 -1.499", "Te -1.499 -1.499 1.499", "Te 1.499 1.499 1.499"]}, "lattice_strain": {"method": "r²SCAN in VASP 6.6.1 (our patched build): the doped cell's stress, less the undoped cell's and corrected for the plane waves' cutoff and the forces left on its atoms, over the host's stiffness. This is the strain that would free the cell, to first order, averaged over the dopant's orientations. It includes the free carriers' own effect. The bands below are at the undoped lattice, and the gap's further change is the undoped host's under this strain, in r²SCAN.", "known_error": "Against measured lattices, for 17 dopants in Si, Ge, diamond, GaAs, GaSb and two oxides, the median error in the strain over the dopants' density was 0.25 Å³, or 9%, with every sign right, which passed our check. In those oxides, Nb's in SrTiO₃ was 1% too large, and Sn's in In₂O₃ 37% too small. It has no layered host.", "mean_linear_strain_percent": -0.183, "linear_strain_over_the_dopants'_density_ang3": -8.09, "gap's_further_change_eV": 0.018}, "bands": {"method": "Each method is a self-consistent run in VASP 6.6.1 (our patched build) on the structure above, with a Gaussian smearing of 0.08 eV and no spin–orbit coupling. Our own script unfolds its orbitals by projecting them on the host's Bloch states. A doped cell's band edge is where most of the weight of the host's edge state has gone, so the dopant's own states may lie in the gap beyond it. Where the dopant splits degenerate states, an edge or valley is the mean of those that fold onto one k-point of the cell. Changes are from the same cell with no dopant, and an edge's own shift is against the mean potential at the cores of the host's atoms beyond the dopant's neighbours. A share on an atom is that of the weight within all the atoms' spheres. Carriers count as free where over half of their orbital (or 35%, if that gives a whole number of them) lies on the host's few states nearest the edge, or nearly all on its nearest dozen, and the edge itself holds some. Two filled orbitals that share one such state evenly count as one. The plane waves reach 430 eV, with the PAW files Cd_GW, Cu_GW and Te_GW. Levels are from the doped cell's valence edge, and their ranges are over the k-points that were run. The dopant's own are the states with over a quarter of their weight on it, within the energies that were looked at. For these levels, an edge that isn't well defined is taken as the undoped cell's, aligned by the potential at the cores, or, in a cell with no free carriers or partly filled band, as its lowest empty level, if that is higher.", "known_error": "Which of a dopant's carriers are bound, and its own levels, weren't checked against measurements, and one dopant in a cell can't be a mixture of charge states. Mo on 6.25% of In₂O₃'s In sites has no free electrons here in HSE06, though measured Mo-doped films have 2 to 5×10²⁰ cm⁻³. In our tests on F in ZnO and Al in Si, a cutoff of 620 eV with finer grids moved the meta-GGAs' change of gap, Fermi level and mass by at most 1%. For Al in 54 atoms of Si, a finer k-mesh moved HSE06's by 3%, 1% and under 1%. The array's shape matters. For 147 dopants in two shapes of cell, scaled to one concentration, r²SCAN's change of gap differed by a median of 0.012 eV (28% of it), and for one in ten by over 0.04 eV, or more than its own size.", "r²SCAN, a meta-GGA": {"k_mesh": "3×3×3, through Γ", "spin": "It was started with a moment, and lost it.", "outcome": "The dopant mixes so strongly with the host's valence band that its holes are neither clearly free nor clearly bound, so they are given no number, Fermi level or mass.", "undoped_gap_eV": 1.211, "conduction_edge": {"shift_eV": 0.013, "weight_kept_percent": 100, "on_the_dopant_percent": 0.5}, "valence_edge": {"note": "It isn't well defined, since the dopant spreads its weight over levels that lie well apart.", "split_between": [{"shift_eV": -0.191, "weight_percent": 21}, {"shift_eV": 0.094, "weight_percent": 78}]}, "valence_band_at_the_level_that_one_hole_for_each_dopant_would_reach": {"slope_over_the_undoped_band's": 0.81, "at_each_pair_of_k_points": [0.95, 0.77, 0.77, 0.79], "with_only_the_seven_nearest_put_down_to_the_array": 0.77, "with_the_array's_own_slowing": 0.64, "weight_kept_percent": 65, "on_the_dopant_percent": 16.0, "mostly_in_its_shell": "d", "on_the_replaced_atom_when_undoped_percent": 0.3}, "dopant's_own_levels": [{"shell": "d", "lies": "in the valence band", "mean_eV": -0.17, "range_eV": [-0.23, -0.11], "filled_percent": 100, "on_the_dopant_percent": 30}], "energies_looked_at_eV": [-1.1, 3.6], "notes": ["It may also have a state with a moment, as another method does. Their energies weren't compared."]}, "TASK, a meta-GGA made for band gaps": {"k_mesh": "3×3×3, through Γ", "spin": "It was started with a moment, and the array's moments are all parallel. An edge's level is the two spins' mean.", "outcome": "The dopant mixes so strongly with the host's valence band that its holes are neither clearly free nor clearly bound, so they are given no number, Fermi level or mass.", "moment_bohr_magnetons": {"cell": 0.78, "in_the_dopant's_sphere": 0.16, "in_its_neighbours'": 0.22}, "undoped_gap_eV": 1.994, "conduction_edge": {"shift_eV": 0.01, "weight_kept_percent": 100, "on_the_dopant_percent": 0.4, "minority_spin_over_majority_eV": -0.001}, "valence_edge": {"note": "It isn't well defined, since the dopant spreads its weight over levels that lie well apart.", "split_in_the_minority_spin_between": [{"shift_eV": -0.154, "weight_percent": 33}, {"shift_eV": 0.144, "weight_percent": 65}]}, "impurity_bands_in_the_gap": [{"spin": "minority", "mean_eV": 0.09, "range_eV": [0.07, 0.15], "filled_percent": 46, "on_the_dopant_percent": 27, "on_its_neighbours_percent": 25, "can_hold_electrons": 1}], "dopant's_own_levels": [{"shell": "d", "lies": "in the gap", "spin": "minority", "mean_eV": 0.0, "range_eV": [-0.11, 0.11], "filled_percent": 77, "on_the_dopant_percent": 34}], "energies_looked_at_eV": [-1.1, 4.2]}, "LAK, a meta-GGA made for gaps and bonding": {"k_mesh": "3×3×3, through Γ", "spin": "It was started with a moment, and the array's moments are all parallel. An edge's level is the two spins' mean.", "outcome": "The dopant mixes so strongly with the host's valence band that its holes are neither clearly free nor clearly bound, so they are given no number, Fermi level or mass.", "undoped_gap_eV": 1.411, "conduction_edge": {"shift_eV": 0.011, "weight_kept_percent": 100, "on_the_dopant_percent": 0.5, "minority_spin_over_majority_eV": 0.0}, "valence_edge": {"note": "It isn't well defined, since the dopant spreads its weight over levels that lie well apart.", "split_in_the_minority_spin_between": [{"shift_eV": -0.173, "weight_percent": 26}, {"shift_eV": 0.113, "weight_percent": 73}]}, "valence_band_at_the_level_that_one_hole_for_each_dopant_would_reach": {"slope_over_the_undoped_band's": 0.79, "at_each_pair_of_k_points": [0.95, 0.75, 0.76, 0.77], "with_only_the_seven_nearest_put_down_to_the_array": 0.76, "with_the_array's_own_slowing": 0.61, "weight_kept_percent": 63, "on_the_dopant_percent": 18.0, "mostly_in_its_shell": "d", "on_the_replaced_atom_when_undoped_percent": 0.3}, "impurity_bands_in_the_gap": [{"spin": "minority", "mean_eV": 0.05, "range_eV": [0.03, 0.11], "filled_percent": 62, "on_the_dopant_percent": 21, "on_its_neighbours_percent": 24, "can_hold_electrons": 1}], "dopant's_own_levels": [{"shell": "d", "lies": "in the valence band", "spin": "majority", "mean_eV": -0.19, "range_eV": [-0.24, -0.15], "filled_percent": 100, "on_the_dopant_percent": 32}, {"shell": "d", "lies": "in the valence band", "spin": "minority", "mean_eV": -0.13, "range_eV": [-0.19, -0.07], "filled_percent": 100, "on_the_dopant_percent": 34}], "energies_looked_at_eV": [-1.1, 3.7]}, "no_result": {"HSE06": "It wasn't run in this cell."}}, "run_times": ["PBEsol relaxation of a doped cell in VASP, 6 runs (64 atoms): 301 to 726 s each on 16 vCPUs (AMD EPYC, Intel Xeon).", "r²SCAN relaxation of a doped cell in VASP, 5 runs (64 to 128 atoms): 1,531 to 9,826 s each on 32 vCPUs (AMD EPYC, Intel Xeon).", "r²SCAN bands of the doped cell in VASP, 2 runs (128 atoms): 12,114 to 15,754 s each on 32 vCPUs (AMD EPYC, Intel Xeon).", "r²SCAN bands of the undoped cell in VASP (128 atoms): 7,286 s on 32 vCPUs (AMD EPYC).", "r²SCAN bands of the undoped cell with carriers in a uniform background in VASP (128 atoms): 9,112 s on 32 vCPUs (AMD EPYC).", "TASK bands of the doped cell in VASP (128 atoms): 24,890 s on 32 vCPUs (AMD EPYC).", "TASK bands of the undoped cell in VASP (128 atoms): 7,139 s on 32 vCPUs (AMD EPYC).", "TASK bands of the undoped cell with carriers in a uniform background in VASP (128 atoms): 4,999 s on 32 vCPUs (Intel Xeon).", "LAK bands of the doped cell in VASP (128 atoms): 19,376 s on 32 vCPUs (Intel Xeon).", "LAK bands of the undoped cell in VASP (128 atoms): 4,730 s on 32 vCPUs (AMD EPYC).", "LAK bands of the undoped cell with carriers in a uniform background in VASP (128 atoms): 5,829 s on 32 vCPUs (AMD EPYC).", "r²SCAN stress of the doped cell in VASP (128 atoms): 22,513 s on 32 vCPUs (AMD EPYC).", "r²SCAN stress of the undoped cell in VASP (128 atoms): 6,207 s on 32 vCPUs (AMD EPYC)."]}